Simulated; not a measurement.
{"formula": "CuFeS2", "space_group": "I-42d", "property": "the optical frequencies, with the atoms that move in each", "method": {"name": "lattice dynamics at Γ, starting from the crystal as relaxed in PBE", "program": "our DFT code", "run_in": "PBE", "as_run": ["Our DFT code calculated the vibrations at Γ by perturbation theory in PBE, for the relaxed crystal, in its magnetic order."], "in_general": "The harmonic frequencies at the zone centre of the primitive cell are calculated in the ground state's own method and magnetic order, for a metal or an insulator. They leave out the longitudinal shift, anharmonicity and the rest of the zone, so they can't show that a crystal is stable. Against 15 or more crystals' measurements, r²SCAN's and HSE06's highest frequency was typically 2 or 3% off, more if soft. Our DFT code gives the force constants, or VASP the forces on displaced atoms, from which our own scripts take them. The scripts impose the crystal's symmetry and the acoustic sum rule, and find the modes.", "caveats": ["The ground state's runs didn't search the filling of the open d or f shell, so a state of lower energy, perhaps with a gap, may have been missed."]}, "notes": ["Our DFT code calculated the vibrations at Γ by perturbation theory in PBE, for the relaxed crystal, in its magnetic order."], "values": {"lowest_optical_vibration_at_Γ_in_cm⁻¹": 79, "highest_vibration_at_Γ_without_the_longitudinal_shift_in_cm⁻¹": 357}, "structure": {"cell": {"a": 5.261, "c": 10.378}, "sites": [["Cu", "4a", 0, 0, 0], ["Fe", "4b", 0, 0, 0.5], ["S", "8d", 0.2599, 0.25, 0.125]], "relaxed_in": "PBE", "starting_structure": "a measured one from the Crystallography Open Database"}, "notes_on_the_results": {"notes": ["Optical vibrations at Γ in cm⁻¹, each with the element that has the largest share of its kinetic energy: 79 (×2, 74% Cu), 86 (59% Cu), 87 (44% Cu), 101 (×2, 53% Fe), 178 (×2, 49% Cu), 186 (47% Fe), 255 (75% S), 259 (×2, 77% S), 277 (100% S), 283 (100% S), 305 (×2, 61% S), 320 (100% S), 322 (70% S), 343 (×2, 68% S), 357 (71% S).", "Each element's frequency in cm⁻¹, if one of its atoms moved in every primitive cell, all in step, with the other atoms held, as a root mean square over sites and directions: Cu 137, Fe 214 and S 269. The root mean square of all the frequencies at Γ, with the three acoustic ones as zero, is 229 cm⁻¹."]}, "run_times": {"this_calculation": ["Our DFT code, PBE DFPT Γ-point phonons with their ground state (8 atoms, 600 k-points, spin-polarised): 14 min on 16 vCPUs (Intel Xeon)."]}}